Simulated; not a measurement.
{"formula": "ZnSe", "space_group": "P6_3mc", "property": "electronic permittivity and Born charges", "method": {"name": "HSE06 perturbation theory, with the ions held, on the structure from r²SCAN", "program": "dft", "known_error": "In our tests of HSE06 on 19 crystals without moments, the electronic permittivity was typically 2% from the measured one, and at worst 35% too low."}, "notes": ["The indices and the reflectance, at normal incidence, hold well below the gap and above the vibrations, and the polarisability is by Clausius and Mossotti's relation. A single permittivity is a mean over directions, and the single index and the reflectance follow from the mean electronic permittivity. The principal indices are listed lowest first, and the birefringence is their spread.", "Tensors have x along a and y in the plane of a and b, and a Born tensor is that of the atom at its site's listed position, with a row for each direction of the field. An element's sites are numbered in the structure's order.", "The structure's stability wasn't tested in HSE06.", "The remaining notes are on the crystal's structure and ground state.", "A crystal with this formula and space group has been made, but this one began from another, predicted structure, and needn't have the same arrangement of atoms.", "The gap in r²SCAN is typically 20 to 30% too narrow, by our tests."], "caution": "Some of these results are doubtful; see the notes after them.", "structure": {"cell": {"a": 4.005, "c": 26.191}, "sites": [["Zn", "2a", 0, 0, 0], ["Zn", "2b", "1/3", "2/3", 0.1249], ["Zn", "2b", "1/3", "2/3", 0.3752], ["Zn", "2b", "1/3", "2/3", 0.75], ["Se", "2a", 0, 0, 0.0937], ["Se", "2b", "1/3", "2/3", 0.2185], ["Se", "2b", "1/3", "2/3", 0.4688], ["Se", "2b", "1/3", "2/3", 0.8439]], "relaxed_in": "r²SCAN", "starting_structure": "a guess, made by putting other elements into another crystal's structure, and relaxing or resizing it with learned potentials"}, "values": {"electronic_permittivity": 6.01, "refractive_index": 2.45, "principal_refractive_indices": [2.45, 2.45, 2.456], "birefringence": 0.006, "reflectance_below_the_gap": 0.177, "electronic_polarisability_Å3_per_formula_unit": 6.79, "electronic_permittivity_tensor": [[6.0, 0, 0], [0, 6.0, 0], [0, 0, 6.03]], "born_charges_e": [{"site": "Zn1", "mean": 2.05, "tensor": [[2.05, 0, 0], [0, 2.05, 0], [0, 0, 2.06]]}, {"site": "Zn2", "mean": 2.06}, {"site": "Zn3", "mean": 2.03, "tensor": [[2.01, 0, 0], [0, 2.01, 0], [0, 0, 2.08]]}, {"site": "Zn4", "mean": 2.05, "tensor": [[2.04, 0, 0], [0, 2.04, 0], [0, 0, 2.06]]}, {"site": "Se1", "mean": -2.05}, {"site": "Se2", "mean": -2.05, "tensor": [[-2.03, 0, 0], [0, -2.03, 0], [0, 0, -2.07]]}, {"site": "Se3", "mean": -2.05, "tensor": [[-2.04, 0, 0], [0, -2.04, 0], [0, 0, -2.05]]}, {"site": "Se4", "mean": -2.05, "tensor": [[-2.03, 0, 0], [0, -2.03, 0], [0, 0, -2.09]]}]}, "measured": ["Measured on ZnSe (F-43m): electronic permittivity 5.7.", "Measured on ZnSe (phase not stated): electronic permittivity 5.9 (optical dielectric constant).", "Measured on ZnSe (F-43m): electronic permittivity 5.75 (286 K).", "Measured on ZnSe (F-43m): refractive index 2.62.", "Measured on ZnSe (F-43m): refractive index 2.44 (in the infrared).", "Measured on ZnSe (F-43m): refractive index 2.4 (infrared)."], "ground_state": {"method": "r²SCAN", "program": "dft", "energy_above_hull_meV_per_atom": 0, "magnetic_order": "none"}, "notes_on_the_results": {"notes": ["Those differ slightly, which adds to the error of any difference between the runs, and can by itself fail a check.", "The field's k-mesh was a little too coarse. So HSE06's response is corrected by two thirds of the change that r²SCAN shows from that mesh to a converged one, since HSE06's electronic permittivity changed by about that share in our tests. Uncorrected, the mean electronic permittivity is 5.89."]}, "run_times": {"this_property": ["HSE06 single point (16 atoms, 25 k-points): 24 s on 16 vCPUs (AMD EPYC).", "HSE06 DFPT permittivity and Born charges with their ground state (16 atoms, 25 k-points): 7.3 min on 32 vCPUs (AMD EPYC).", "r²SCAN DFPT permittivity and Born charges with their ground state (16 atoms, 25 k-points): 61 s on 16 vCPUs (AMD EPYC).", "r²SCAN DFPT permittivity and Born charges with their ground state (16 atoms, 49 k-points, 200-point k-mesh for the density and further k-points of its own for the field's response): 53 s on 16 vCPUs (AMD EPYC).", "Together these used 4.5 vCPU-hours."]}}